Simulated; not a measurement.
{"formula": "SrHgNiF6", "space_group": "P-31c", "property": "magnetic ground state among collinear orders", "method": {"name": "r²SCAN+U (U = 2.4 eV on Ni)", "program": "dft", "known_error": "On oxides and halides with a U in our tests, it told rightly whether a magnet has a net moment or is an antiferromagnet in 158 of 184, missed measured ordered moments by 0.3 μB on average, and gave an order to 10 of 11 that really have none. Its competing phases and elements may have used any of our builds. Put on one zero, their energies agreed within 0.13 meV per atom in nine of ten, but about one magnetic run in fifty ended in another state."}, "notes": ["The moments are spins alone, and a site's is that within a sphere whose radius is about 0.4 of its atom's shortest bond.", "The values with spin–orbit coupling rest on a further run, with no atom moved and the spins started along c. All the others leave it out.", "In our tests on five chlorides and bromides, the gap in r²SCAN with a U was up to 1.5 eV too narrow. We have tested no fluoride, whose gap may be several eV too narrow."], "caution": "Some of these results are doubtful; see the notes after them.", "values": {"magnetic_order": "ferromagnetic", "kind_of_order_is_decided_in_this_method": false, "net_moment_μB_per_formula_unit": 2.0, "magnetisation_T": 0.17, "site_moments_μB": {"Ni": 1.75}, "with_spin_orbit": {"sizes_of_spin_moments_μB": {"Ni": 1.75}, "net_spin_moment_μB_per_formula_unit": 2.0}, "without_it_on_the_same_k_points": {"sizes_of_spin_moments_μB": {"Ni": 1.75}, "net_spin_moment_μB_per_formula_unit": 2.0}, "list_of_orders": [{"order": "spins opposed in 2/3 of the Ni–Ni pairs at 5.66 Å and 1/3 at 6.01 Å", "energy_meV_per_magnetic_atom": -0.1}, {"order": "spins opposed in none of the Ni–Ni pairs at 5.66 Å and all at 6.01 Å", "energy_meV_per_magnetic_atom": 0.0}, {"order": "spins opposed in 2/3 of the Ni–Ni pairs at 5.66 Å and half at 6.01 Å", "energy_meV_per_magnetic_atom": 0.0}, {"order": "spins opposed in none of the Ni–Ni pairs at 5.66 Å and half at 6.01 Å", "energy_meV_per_magnetic_atom": 0.0}, {"order": "parallel spins", "energy_meV_per_magnetic_atom": 0}]}, "structure": {"cell": {"a": 5.66, "c": 10.087}, "sites": [["Sr", "2b", 0, 0, 0], ["Hg", "2c", "1/3", "2/3", 0.25], ["Ni", "2d", "2/3", "1/3", 0.25], ["F", "12i", 0.0395, 0.3715, 0.6384]], "relaxed_in": "r²SCAN+U (U = 2.4 eV on Ni)", "starting_structure": "a calculated one from the Alexandria database"}, "ground_state": {"method": "r²SCAN+U", "program": "dft", "energy_above_hull_meV_per_atom": 53}, "notes_on_the_results": {"notes": ["By their coarse meshes of k-points, the list's energies can be several meV off.", "The lowest orders that were compared lie within 1 meV per magnetic atom of each other, so in this method the crystal would order only below about 10 K, if at all, unless other pairs of spins couple more strongly.", "The magnetic order is undecided, since the lowest states are too close to rank with confidence. One of them has opposed spins and no net moment, and the values are for another.", "This is the lowest state found from seven collinear starts. The list's distances and energies, per Ni, are from rougher runs with fewer k-points, on the structure relaxed from parallel spins. The differences below zero are too small for those runs to tell, and the lowest had no final run. The list leaves out further states, from 0.0 up."]}}